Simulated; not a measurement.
{"formula": "AgGe2As3", "space_group": "Cc", "property": "band gap", "method": {"name": "HSE06, without phonons or spin–orbit coupling", "program": "dft", "known_error": "In our tests HSE06 closed several narrow gaps, of up to 0.3 eV, and an optical one of 0.75 eV. A zero can also be false where the real crystal has a lower symmetry."}, "values": {"band_gap_eV": 0.0}, "structure": {"cell": {"a": 7.02, "b": 12.305, "c": 6.979, "beta": 107.91}, "sites": [["Ag", "4a", 0, 0.0816, 0], ["Ge", "4a", 0.0047, 0.2552, 0.5014], ["Ge", "4a", 0.4807, 0.0839, 0.4984], ["As", "4a", 0.1179, 0.422, 0.3728], ["As", "4a", 0.1223, 0.0931, 0.3806], ["As", "4a", 0.1274, 0.2554, 0.8802]], "relaxed_in": "r²SCAN", "starting_structure": "a calculated one from the Alexandria database"}, "ground_state": {"method": "r²SCAN", "program": "dft", "energy_above_hull_meV_per_atom": 73, "band_gap_eV": 0.0, "magnetic_order": "none"}, "notes_on_the_results": {"notes": ["The valence and conduction bands overlap, by at least 0.06 eV."]}, "run_times": {"this_property": ["HSE06 single point with band energies (12 atoms, 4×4×4 k-mesh, bands at 3 k-points): 82 s on 16 vCPUs (AMD EPYC)."]}}